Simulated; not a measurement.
{"formula": "Hf2ZrCo3", "space_group": "Cmmm", "property": "relaxed structure and formation energy", "method": {"name": "r²SCAN", "program": "dft", "known_error": "On magnetic metals in our tests, it missed measured formation enthalpies by 0.08 eV per atom and volumes by 2% on average. Its competing phases and elements may have used any of our builds. Put on one zero, their energies agreed within 0.13 meV per atom in nine of ten, but about one magnetic run in fifty ended in another state."}, "notes": ["A learned potential took the relaxation's first steps, and DFT finished it. No distortion of lower symmetry was looked for, except any that an order of spins or orbitals brings, so the crystal may be unstable against one.", "The values with spin–orbit coupling rest on a further run, with no atom moved and the spins started along c. All the others leave it out.", "The hull is built from a list of measured and predicted phases of these elements, in the same method. Most of those were relaxed by a learned potential and then loosely by DFT, which in a few left the potential's cell as it was.", "In our tests the cohesive energies of 22 transition metals missed by 0.4 eV per atom on average, and a compound carries its elements' errors in proportion.", "The states at the Fermi level are averaged over about 0.1 eV.", "A label such as Co1 counts that element's sites, in the structure's order.", "The formation energy is relative to hcp Hf, ω-Zr (lower in r²SCAN than its usual form) and ferromagnetic fcc Co (lower in r²SCAN than its usual form).", "Our list of phases has no other structure of this formula, so none was compared.", "r²SCAN puts the magnetic metals Cr, Fe and Co too low in energy beside many of their compounds, so one that has been made can seem unstable, most of all where that element is among its competing phases. In our tests, the formation energies of CoSb, Co₂P, Zr₂Co, HfCo₂, FeGe, FeSi and Cr₃Si lay about 0.1 to 0.2 eV per atom above measured ones, but those of Pt's alloys with Cr or Fe (CrPt₃, FePt, FePt₃ and Fe₃Pt) lay about as far below.", "r²SCAN can give a metal moments that are too large, or that the real one lacks, and can choose the wrong order."], "structure": {"cell": {"a": 4.502, "b": 13.513, "c": 3.181}, "sites": [["Hf", "4i", 0, 0.3328, 0], ["Zr", "2a", 0, 0, 0], ["Co", "2c", 0.5, 0, 0.5], ["Co", "4j", 0, 0.1685, 0.5]], "relaxed_in": "r²SCAN", "before_relaxation": {"source": "a calculated one from the Alexandria database", "space_group": "Cmmm", "cell": {"a": 4.474, "b": 13.498, "c": 3.135}, "sites": [["Hf", "4i", 0, 0.333, 0], ["Zr", "2a", 0, 0, 0], ["Co", "2c", 0.5, 0, 0.5], ["Co", "4j", 0, 0.1717, 0.5]]}}, "values": {"formation_energy_eV_per_atom": -0.379, "energy_above_hull_meV_per_atom": 2, "cohesive_energy_eV_per_atom": 5.81, "band_gap_eV": 0.0, "states_at_fermi_level_per_eV_per_atom": 0.43, "unenhanced_sommerfeld_coefficient_mJ_per_K2_per_mol_of_atoms": 1.01, "density_g_per_cm3": 10.73, "volume_Å3_per_atom": 16.13, "magnetic_order": "ferromagnetic", "kind_of_order_is_decided_in_this_method": true, "net_moment_μB_per_formula_unit": 2.92, "formation_energy_with_spin_orbit_eV_per_atom": -0.385, "band_gap_with_spin_orbit_eV": 0.0, "states_at_fermi_level_with_spin_orbit_per_eV_per_atom": 0.43, "dimensions_of_bonding": 3, "is_polar": false, "nearest_neighbours_Å": {"Hf–Co": 2.73, "Zr–Co": 2.76}, "neighbours": {"Hf": "8 Co (2 at 2.73 and 6 at 2.76 Å), 4 Hf (2 at 3.17 and 2 at 3.18 Å) and 2 Zr at 3.19 Å", "Zr": "8 Co (4 at 2.76 and 4 at 2.78 Å), 2 Zr at 3.18 Å and 4 Hf at 3.19 Å", "Co1": "4 Zr at 2.76 Å, 4 Hf at 2.76 Å and 6 Co (2 at 3.18 and 4 at 3.20 Å)", "Co2": "6 Hf (2 at 2.73 and 4 at 2.76 Å), 2 Zr at 2.78 Å and 6 Co (2 at 3.15, 2 at 3.18 and 2 at 3.20 Å)"}, "lowest_mixture_of_other_formulas": [{"formula": "HfCo", "space_group": "Pm-3m", "share_of_atoms": 0.667, "formation_energy_eV_per_atom": -0.412, "structure_is_from": "the Materials Project"}, {"formula": "ZrCo", "space_group": "Pm-3m", "share_of_atoms": 0.333, "formation_energy_eV_per_atom": -0.318, "structure_is_from": "the Materials Project"}], "energy_above_that_mixture_meV_per_atom": 2}, "run_times": {"relaxation_and_ground_state": ["The learned potential PET-OMat, first guess at the structure, which DFT may not use (6 atoms): 9 s on 4 vCPUs (Intel Xeon).", "r²SCAN single point, 11 runs: from 9 s (6 atoms, 105 k-points, spin-polarised) to 44 s (12 atoms, 216 k-points, spin-polarised, light settings) on 4 vCPUs (AMD EPYC), summing to 4.7 min.", "r²SCAN single point, 10 runs (spin-polarised): from 8 s (12 atoms, 240 k-points, light settings) to 1.8 min (24 atoms, 288 k-points) on 16 vCPUs, summing to 4.7 min.", "r²SCAN relaxation, 4 runs (spin-polarised): from 10 s (6 atoms, 936 k-points, 4 steps) to 75 s (12 atoms, 480 k-points, 5 steps) on 16 vCPUs (AMD EPYC), summing to 2.6 min.", "r²SCAN single point with band energies (6 atoms, 1,152 k-points, bands at 359 k-points, spin-polarised): 23 s on 16 vCPUs (AMD EPYC).", "r²SCAN single point with density of states (6 atoms, 243 k-points, 1,944-point k-mesh for the density of states, spin-polarised): 17 s on 16 vCPUs (AMD EPYC).", "r²SCAN+SOC single point with density of states (6 atoms, 243 k-points, 1,944-point k-mesh for the density of states): 30 s on 16 vCPUs (AMD EPYC).", "Together these used 2.6 vCPU-hours."]}}